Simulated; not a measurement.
{"formula": "AmVSi2O7", "space_group": "C2", "property": "magnetic ground state among collinear orders", "method": {"name": "r²SCAN+U (U = 1 eV on V)", "program": "dft", "known_error": "On oxides and halides with a U in our tests, it told rightly whether a magnet has a net moment or is an antiferromagnet in 158 of 184, missed measured ordered moments by 0.3 μB on average, and gave an order to 10 of 11 that really have none."}, "notes": ["The moments are spins alone, and a site's is that within a sphere whose radius is about 0.4 of its atom's shortest bond.", "The values with spin–orbit coupling rest on a further run, with no atom moved and the spins started along c. All the others leave it out.", "Nearly all the compounds of Am from which the hull is built are copies of like elements' compounds, so a missing competing phase is likelier than usual.", "A partly filled 5f shell has several states in r²SCAN, and a calculation can end in one that is up to 0.1 eV per atom above the lowest, with another gap and another ranking of the magnetic orders. In our tests against measurement, r²SCAN bound trivalent americium too weakly, by about 0.8 eV for each Am atom, and tetravalent by 0.4. So it can make americium divalent where it really isn't.", "The moments on americium are the spins alone, without the orbital moment. In trivalent americium, the usual kind, the orbital moment cancels the spin, so americium may really have no moment.", "r²SCAN puts the filled 5f levels of americium too high and the empty ones too low, so the real gap may be much wider than r²SCAN's, as it was by 1.5 to 2 eV in our tests of three dioxides.", "With spin–orbit coupling a gap in r²SCAN+U is usually too narrow, so it needn't be nearer the real one than the gap without."], "caution": "Some of these results are doubtful; see the notes after them.", "structure": {"cell": {"a": 6.766, "b": 8.506, "c": 4.642, "beta": 99.7}, "sites": [["Am", "2a", 0, 0, 0], ["V", "2a", 0, 0.6026, 0], ["Si", "4c", 0.2161, 0.2804, 0.4216], ["O", "2b", 0, 0.2137, 0.5], ["O", "4c", 0.1289, 0.7883, 0.2738], ["O", "4c", 0.1896, 0.4429, 0.2382], ["O", "4c", 0.2221, 0.6395, 0.7848]], "relaxed_in": "r²SCAN+U (U = 1 eV on V)", "starting_structure": "a guess, made by putting other elements into another crystal's structure, with its cell estimated from like compounds, by learned potentials and a fit to DFT's volumes"}, "values": {"magnetic_order": "ferromagnetic", "kind_of_order_is_decided_in_this_method": true, "net_moment_μB_per_formula_unit": 8.0, "magnetisation_T": 0.71, "site_moments_μB": {"Am": 5.4, "V": 1.54}, "with_spin_orbit": {"sizes_of_spin_moments_μB": {"Am": 5.2, "V": 1.55}, "net_spin_moment_μB_per_formula_unit": 7.83}, "without_it_on_the_same_k_points": {"sizes_of_spin_moments_μB": {"Am": 5.4, "V": 1.54}, "net_spin_moment_μB_per_formula_unit": 8.0}, "list_of_orders": [{"order": "parallel spins", "energy_meV_per_magnetic_atom": 0}, {"order": "spins opposed in none of the Am–V pairs at 3.38 Å, none at 3.49 Å and all of the Am–Am pairs at 4.64 Å", "energy_meV_per_magnetic_atom": 1.4}, {"order": "spins opposed in none of the Am–V pairs at 3.38 Å, half at 3.49 Å and none of the Am–Am pairs at 4.64 Å", "energy_meV_per_magnetic_atom": 2.8}, {"order": "spins opposed in all of the Am–V pairs at 3.38 Å, none at 3.49 Å and all of the Am–Am pairs at 4.64 Å", "energy_meV_per_magnetic_atom": 3.8}, {"order": "Am opposed to V (spins opposed in all of the Am–V pairs at 3.38 Å, all at 3.49 Å and none of the Am–Am pairs at 4.64 Å)", "energy_meV_per_magnetic_atom": 9.5}]}, "ground_state": {"method": "r²SCAN+U", "program": "dft", "energy_above_hull_meV_per_atom": 45}, "notes_on_the_results": {"notes": ["By their coarse meshes of k-points, the list's energies can be several meV off.", "This is the lowest state found from 13 collinear starts. The list's distances and energies, per Am or V atom, are from rougher runs with fewer k-points, on the structure relaxed from parallel spins. With the full k-points, and relaxed only where that promised a gain, the best other state lies 1.5 meV per Am or V atom higher. The list leaves out further states, from +3.2 up.", "The electrons with a U may settle in several states, and this is the lowest that a search found in this cell."]}}